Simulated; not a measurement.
{"formula": "K2TiF6", "space_group": "Fm-3m", "property": "electric field gradients and quadrupole couplings", "method": {"name": "r²SCAN", "program": "dft", "known_error": "In our tests on 74 crystals, 83 quadrupole couplings of various elements lay typically 10% from the measured ones, and within 25% four times in five, though small ones can be far off."}, "notes": ["The gradients are for atoms at rest. Vzz is the tensor's principal value of largest size.", "The remaining notes are on the crystal's structure and ground state.", "The gap of a halide in r²SCAN is typically 25 to 35% too narrow, by our tests."], "structure": {"cell": {"a": 8.245}, "sites": [["K", "8c", 0.25, 0.25, 0.25], ["Ti", "4a", 0, 0, 0], ["F", "24e", 0.2265, 0, 0]], "relaxed_in": "r²SCAN", "starting_structure": "a calculated one from the Materials Cloud three-dimensional crystals database, as copied in the data set Massive Atomic Diversity"}, "values": {"sites": {"K": {"Vzz_1e21_V_per_m2": 0.0}, "Ti": {"Vzz_1e21_V_per_m2": 0.0}, "F": {"Vzz_1e21_V_per_m2": 2.9, "asymmetry": 0.0, "Vzz_axis": "along ⟨100⟩ (towards a neighbouring Ti)"}}}, "ground_state": {"method": "r²SCAN", "program": "dft", "energy_above_hull_meV_per_atom": 30, "magnetic_order": "none"}, "notes_on_the_results": {"notes": ["Among the atoms of F, Vzz lies along 3 different directions.", "By Löwdin's projections, F's p orbital along the axis of Vzz holds 1.83 electrons, and the two across it 1.90 each on average. These counts move charge from anions to cations, so they compare only between sites with like neighbours, and to about 0.03 electron. In our tests an imbalance of under 0.2 electron followed the gradient poorly.", "The remaining notes are on the crystal's structure and ground state.", "The crystal lies 30 meV per atom above another structure of this formula, a measured one (COD 2310962) in space group P-3m1."]}, "run_times": {"this_property": ["r²SCAN single point with electric field gradients (9 atoms, 7×7×7 k-mesh): 6 s on 4 vCPUs (AMD EPYC).", "r²SCAN single point (9 atoms, 7×7×7 k-mesh): 4 s on 4 vCPUs (AMD EPYC).", "Together these used 40 vCPU-seconds."]}}